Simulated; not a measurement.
{"formula": "Ni2SbTe", "space_group": "Pbcm", "property": "relaxed structure and formation energy", "method": {"name": "r²SCAN", "program": "dft", "known_error": "On compounds other than oxides and halides in our tests, it missed measured formation enthalpies by 0.06 eV per atom and volumes by 1.6% on average. Its competing phases and elements may have used any of our builds. Put on one zero, their energies agreed within 0.13 meV per atom in nine of ten, but about one magnetic run in fifty ended in another state."}, "notes": ["A learned potential took the relaxation's first steps, and DFT finished it. No distortion of lower symmetry was looked for, except any that an order of spins or orbitals brings, so the crystal may be unstable against one.", "The values with spin–orbit coupling rest on a further run, with no atom moved. All the others leave it out.", "The hull is built from a list of measured and predicted phases of these elements, in the same method. Most of those were relaxed by a learned potential and then loosely by DFT, which in a few left the potential's cell as it was.", "In our tests the cohesive energies of 22 transition metals missed by 0.4 eV per atom on average, and a compound carries its elements' errors in proportion.", "The states at the Fermi level are averaged over about 0.1 eV.", "A label such as Ni1 counts that element's sites, in the structure's order.", "The formation energy is relative to ferromagnetic fcc Ni, rhombohedral Sb and trigonal Te."], "caution": "Some of these results are doubtful; see the notes after them.", "structure": {"cell": {"a": 7.967, "b": 6.852, "c": 5.19}, "sites": [["Ni", "4c", 0.1255, 0.25, 0], ["Ni", "4c", 0.6291, 0.25, 0], ["Sb", "4d", 0.1205, 0.5862, 0.25], ["Te", "4d", 0.372, 0.0801, 0.25]], "relaxed_in": "r²SCAN", "before_relaxation": {"source": "a calculated one from the Alexandria database", "space_group": "Pbcm", "cell": {"a": 8.024, "b": 6.926, "c": 5.207}, "sites": [["Ni", "4c", 0.1258, 0.25, 0], ["Ni", "4c", 0.6275, 0.25, 0], ["Sb", "4d", 0.1212, 0.5856, 0.25], ["Te", "4d", 0.3726, 0.0805, 0.25]]}}, "values": {"formation_energy_eV_per_atom": -0.197, "energy_above_hull_meV_per_atom": 43, "cohesive_energy_eV_per_atom": 3.73, "band_gap_eV": 0.0, "states_at_fermi_level_per_eV_per_atom": 0.51, "unenhanced_sommerfeld_coefficient_mJ_per_K2_per_mol_of_atoms": 1.21, "density_g_per_cm3": 8.6, "volume_Å3_per_atom": 17.71, "magnetic_order": "none", "formation_energy_with_spin_orbit_eV_per_atom": -0.19, "band_gap_with_spin_orbit_eV": 0.0, "states_at_fermi_level_with_spin_orbit_per_eV_per_atom": 0.52, "dimensions_of_bonding": 3, "is_polar": false, "nearest_neighbours_Å": {"Ni–Ni": 2.6, "Ni–Sb": 2.6, "Ni–Te": 2.61}, "neighbours": {"Ni1": "2 Ni at 2.60 Å, 4 Sb (2 at 2.60 and 2 at 2.64 Å) and 2 Te at 2.63 Å", "Ni2": "2 Ni at 2.60 Å, 4 Te (2 at 2.61 and 2 at 2.69 Å) and 2 Sb at 2.63 Å", "Sb": "6 Ni (2 at 2.60, 2 at 2.63 and 2 at 2.64 Å)", "Te": "6 Ni (2 at 2.61, 2 at 2.63 and 2 at 2.69 Å)"}, "shortest_distances_of_other_pairs_Å": {"Sb–Sb": 3.43}, "lowest_mixture_of_other_formulas": [{"formula": "Ni2SbTe2", "space_group": "P6_3/mmc", "share_of_atoms": 0.417, "formation_energy_eV_per_atom": -0.272, "structure_is_from": "the Materials Project"}, {"formula": "Ni5SbTe2", "space_group": "I4/mmm", "share_of_atoms": 0.333, "formation_energy_eV_per_atom": -0.189, "structure_is_from": "Alexandria"}, {"formula": "NiSb", "space_group": "P6_3/mmc", "share_of_atoms": 0.25, "formation_energy_eV_per_atom": -0.255, "structure_is_from": "the Materials Project"}], "energy_above_that_mixture_meV_per_atom": 43}, "notes_on_the_results": {"notes": ["Through its 2 Te, Ni1 shares an edge with 1 Ni, and corners with 8 Ni (Ni–Te–Ni 59 to 129°). Through its 4 Te, Ni2 shares edges with 5 Ni, and corners with 10 Ni (Ni–Te–Ni 98 to 129°). That count leaves out Sb.", "Another structure of this formula, one from the Materials Project in space group P-6m2, lies 1 meV per atom below the crystal, which counts as a tie, and has nearly the same volume.", "No lower state came from starting with parallel or opposed spins."]}, "run_times": {"relaxation_and_ground_state": ["The learned potential PET-OMat, first guess at the structure, which DFT may not use (16 atoms): 10 s on 4 vCPUs (AMD EPYC).", "r²SCAN single point, 2 runs (16 atoms): 13 s (36 k-points, spin-polarised) and 15 s (120 k-points, light settings) on 4 vCPUs (AMD EPYC).", "r²SCAN single point, 10 runs (16 atoms): from 6 s to 31 s (both of those: 120 k-points, spin-polarised, light settings) on 16 vCPUs, summing to 2.7 min.", "r²SCAN relaxation (16 atoms, 144 k-points, 5 steps): 9 s on 16 vCPUs (AMD EPYC).", "r²SCAN single point with band energies (16 atoms, 160 k-points, bands at 170 k-points): 23 s on 16 vCPUs (AMD EPYC).", "r²SCAN single point with density of states (16 atoms, 90 k-points, 720-point k-mesh for the density of states): 12 s on 16 vCPUs (AMD EPYC).", "r²SCAN+SOC single point with density of states (16 atoms, 90 k-points, 720-point k-mesh for the density of states): 50 s on 16 vCPUs (AMD EPYC).", "Together these used 71 vCPU-minutes."]}}